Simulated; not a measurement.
{"formula": "Ca2Co2Ni15", "space_group": "R-3m", "property": "magnetocrystalline anisotropy and orbital moments", "method": {"name": "r²SCAN with spin–orbit coupling, in the projected form, by second variation, summed by tetrahedra, without the spins' canting", "program": "dft", "known_error": "On 20 ferromagnetic metals in our tests, given their measured structures and orders, it had the measured easy direction for 16 and the anisotropy constant within a factor of two for 10, but another order can reverse its sign. r²SCAN has no unique form for spins that can tilt. On 60 random magnets with small cells, in the DFT code but with smearing, older PAW data and coarser k-meshes, the spin–orbit part in its multicollinear form, which we trust less, differed from the projected form's by a median of 21%, and had the other sign for 6."}, "notes": ["The anisotropy is for 0 K, and includes the dipolar energy. We haven't tested the orbital moments against measurements.", "An element's sites are numbered as they come in the structure.", "The remaining notes are on the crystal's structure and ground state.", "r²SCAN puts the magnetic metals Cr, Fe and Co too low in energy beside many of their compounds, so one that has been made can seem unstable, most of all where that element is among its competing phases.", "r²SCAN can give a metal moments that are too large, or that the real one lacks, and can choose the wrong order."], "caution": "Some of these results are doubtful; see the notes after them.", "structure": {"cell": {"a": 8.243, "c": 11.998}, "sites": [["Ca", "6c", 0, 0, 0.344], ["Co", "6c", 0, 0, 0.0924], ["Ni", "9d", 0.5, 0, 0.5], ["Ni", "18f", 0.2923, 0, 0], ["Ni", "18h", 0.164, 0.836, 0.1777]], "relaxed_in": "r²SCAN", "starting_structure": "a calculated one from the Alexandria database"}, "values": {"anisotropy_constant_MJ_per_m3": 0.014, "anisotropy_energy_meV_per_magnetic_atom": 0.0012, "easy_axis": "c", "direction_is_clear_of_the_k_point_error": false, "spin_magnetisation_T": 0.65, "orbital_moments_μB": {"spins along c": {"Ca": -0.002, "Co": 0.085, "Ni1": 0.048, "Ni2": 0.055, "Ni3": 0.042}, "spins along a": {"Ca": -0.001, "Co": 0.09, "Ni1": 0.043, "Ni2": 0.046, "Ni3": 0.05}}}, "ground_state": {"method": "r²SCAN", "program": "dft", "energy_above_hull_meV_per_atom": 22, "magnetic_order": "ferromagnetic"}, "notes_on_the_results": {"notes": ["Spin–orbit coupling is added to the collinear state by second variation. In r²SCAN the spin moments within atomic spheres are Ca −0.06, Co 2.07, Ni1 0.70, Ni2 0.74, Ni3 0.69 μB. The magnetic atoms are taken to be those of Co, Ni1, Ni2 and Ni3.", "The easy axis comes out as c. Spins at right angles to it, along a, cost 0.0012 meV per magnetic atom more, so K = 0.0144 MJ/m³, to within about 0.0201 from the k-points and how they are summed. K is too near its error, so which direction is easier isn't settled.", "In meV per magnetic atom, the energy along a less that along c is made of +0.0016 from spin–orbit coupling in second variation with smearing, −0.0015 from removing the smearing and +0.0012 from the dipolar fields between the atoms (without a sample's shape). Half the change in each element's spin–orbit energy is Ca +0.0003, Co −0.0172, Ni +0.0184. That splits what two elements cause together equally between them, and would add up to the first part if second order were exact. The shares leave out what removing the smearing adds, so they are at best a rough guide to which element causes the anisotropy.", "Orbital moments are means over a site's atoms, projected on orthogonalised (Löwdin) atomic orbitals, in second variation, and positive where parallel to the atom's spin.", "The anisotropy field 2|K|/M would be 0.056 T and the hardness 0.21, but no field, magnetic hardness or energy product is given as a value, since K's sign isn't settled.", "The elements' parts nearly cancel, so second variation may be far off a self-consistent result.", "The dipolar part is summed over the spin density of the run without spin–orbit coupling. It leaves out each atom's field on itself, taking an atom to be all the points that lie nearest to it. With touching spheres as the atoms, it would be +0.0013 meV per magnetic atom, in place of +0.0012.", "In its projected form, r²SCAN sees the spin density only along the direction that is being tested, so a tilt of the spins away from that direction has no exchange field. Symmetry lets the spins cant when they lie along some of these directions. The projected form leaves out the energy of that canting, which can exceed the whole anisotropy, and reverse its sign.", "The finest k-mesh has 1,400 points. The directions' energies are summed on it by tetrahedra, which have no smearing but converge more slowly with the k-mesh. The density, the spin and orbital moments and the elements' shares have a Gaussian smearing of 0.1 eV. The PAW data and the cutoff, of 561 eV, are the defaults of the DFT code."]}, "run_times": {"this_property": ["r²SCAN single point (19 atoms, 175 k-points, spin-polarised): 23 s on 8 vCPUs (Intel Xeon).", "NumPy and SciPy, dipolar sum over the spin density: 8 s on 8 vCPUs (Intel Xeon).", "r²SCAN single point with force-theorem magnetic anisotropy, continued from the converged state (19 atoms, 175 k-points, 1,400-point k-mesh for the non-self-consistent bands, spin-polarised): 4.7 min on 8 vCPUs (Intel Xeon).", "Together these used 42 vCPU-minutes."]}}